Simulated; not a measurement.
{"property": "capture of carriers at a defect's level", "host": "wurtzite AlN", "formula": "AlN", "space_group": "P6_3mc", "defect": "Ge on a site of Al next to a vacancy of N", "symbol": "Ge_Al–v_N", "level": "(0/-1)", "series": ["Capture at the levels of Ge_Al–v_N in wurtzite AlN", "Capture at the (0/-1) level of Ge_Al in wurtzite AlN, alone and with a neighbouring defect", "Capture at the (0/-1) level of v_N in wurtzite AlN, alone and with a neighbouring defect"], "method": "Every value is calculated by DFT, and not measured, in our plane-wave PAW DFT code. Each is under its method's name: the screened hybrid HSE06; DD-r²SCAN, which is r²SCAN with a share of 1/ε∞ = 0.236 of unscreened exact exchange; the middle-range hybrid HISS; or plain r²SCAN, whose gap is too narrow. The cell has 160 sites, on r²SCAN's lattice, with one mean-value k-point and smooth cutoffs centred on 480 eV (HSE06 and HISS) and 510 eV (DD-r²SCAN and r²SCAN). Each charge's start came from a search of many sites, shapes and spins in r²SCAN and HSE06, on an earlier build. HSE06 relaxed those starts. To find two states that a downhill path joins, one charge's structure is then given the other charge and relaxed. Each method relaxed both states at those spins, and followed each along the line through the minima, with closed shells kept unpolarised. Lower electronic states were searched for at both minima's structures, and not at the other points. The points take a looser SCF tolerance than the default, which moved a test's energy by under 0.2 meV. Where the carrier leaves its orbital on the defect, the difference of the two curves is extended as a straight line. Levels have Kumagai and Oba's correction (Phys. Rev. B 89, 195205), and count from that method's own band edges. The ions beyond the cell are added, as a second vibration that a point charge displaces, to the relaxation energies, Huang–Rhys factors, light, barriers and cross-sections. Cross-sections follow Alkauskas, Yan and Van de Walle (Phys. Rev. B 90, 075202), on each method's anharmonic curves. All take HSE06's electron–phonon coupling with the bands within 26 meV of the edge, uncorrected for the cell's charge, and a point charge's Sommerfeld factor at HSE06's harmonic mean mass. That analysis is by our own code. There is no spin–orbit coupling, dispersion term, vibrational entropy or narrowing of the gap by vibrations.", "lab_check": {"result": "This kind missed most of the marks that were set before it was compared with measurements. Only its levels passed. The figures are HSE06's, mostly for Si, Ge and GaN, and no gate oxide or silicon nitride was checked.", "levels": "Passed in HSE06 and DD-r²SCAN, and missed in the other two. 55 of 57 were found, and missed by 0.13 eV on average (10% of the gap), and by up to 0.67. DD-r²SCAN's missed by 0.13, HISS's by 0.18 and r²SCAN's by 0.28. Differences within a host missed by 0.14 eV, which is 90% of their mean size, though those over 0.2 eV had the right sign in 93% of pairs. The only three in oxides (Ga₂O₃ and ZnO) were all about 0.4 eV too shallow (34 to 71% of their depth). HSE06's gaps of GaN and AlN are 8% too narrow, and the other hybrids' 5 to 16% too wide. Oxides' gaps may be further off.", "relaxation_energies": "Missed. 20 were too large by 0.17 eV on average (53% of the measured mean), as an offset and not a factor, and the other hybrids' were larger still. In GaN about 0.07 eV of that comes from how the measured ones are defined. Changes within a host were good to 28%, and those over 0.1 eV had the right sign in 96% of pairs. Ten phonon energies were 37% too low, largely as they leave out the ions beyond the cell.", "light": "Missed. All 16 energies were too low, by 0.45 eV on average (17%; DD-r²SCAN's missed by 12% and HISS's by 11%) and by up to 1.3 in ZnO, though changes over 0.2 eV within a host all had the right sign. Ten widths in GaN were within 11% on average, but their order was unreliable.", "cross_sections": "Missed badly. 30 of 44 got a value. The 16 that release under three times their relaxation energy were off by a median factor of 10, and by up to 10⁵. The other 14 were off by a median factor of about 6,000, and by up to 10¹⁰ or more, nearly all too low, as were all 7 at attractive centres.", "barriers": "Missed. The cross-sections' own had a value for only 11, which missed by 0.02 eV on average, or as much as their size. Of the 16 classical barriers on the curves, 8 were under 0.1 eV, and the rest were 0.12 to 2.3 eV. So a high barrier or a small cross-section here doesn't show that the real capture is slow."}, "known_error": "A random sample, of 69 levels of 25 defects, was repeated in HSE06 in a cell about twice as large, at one k-point. In gaps over 2 eV the levels moved by 0.3% of the gap on average, the relaxation energies by 1.5% of their mean and the barriers by 5% of theirs. In narrower gaps those were 1.3%, 7% and 27%, the last mostly in a few cases. Cross-sections typically moved under twofold, but at worst by over 10⁵ (in Ge). By the later, fuller set of those repeats, about one in nine distances between the minima, and one in seven Huang–Rhys factors, moved by 10% or more. Searching 26 crossings in all coordinates changed their barriers by about 20% of their mean, and lowered 5 by over 0.1 eV. In a small cell, VASP's HSE06 repeated 172 sums of the two relaxation energies to 0.3% of their mean in the wider gaps, and to 0.5% in the narrower. In one more it ended in another electronic state, and was 55% higher. A barrier that rests on an extended curve is rough. Searching 61 defects again, with three times the random moves, found a lower state at 7 of their 183 stable charges (4%).", "definitions": "Q is the mass-weighted distance along the straight line from the higher charge's minimum (x = 0) to the lower's (x = 1). A charge's relaxation energy is its energy at the other's structure above its own minimum. Its phonon energy is from the cell's curvature along Q about that minimum, and its Huang–Rhys factor counts the phonons in its relaxation. A barrier on the curves is the least classical energy at which the two states meet, with the carrier at its band's edge. Tunnelling or a crossing off the line can make a real activation energy far lower, and a repulsive centre's field adds to it. Marcus's is (released − λ)²/4λ, for the mean relaxation energy λ, where the two are within twofold. A capture is inverted if it releases more than the final charge's relaxation energy. Light's energies are vertical ones, between the level and that band's edge. They're given where they lie in the gap and both charges keep the carrier on the defect, and don't show that it glows. A width is at half height, for a Gaussian. It takes one vibration along the line for all those in the cell, and so is narrower than they would give wherever soft and stiff ones both take part. A cross-section is for direct capture by many phonons alone, into one final structure, and is the coefficient over √(3kT/m), with the density-of-states mass. It leaves out capture through excited or hydrogen-like states, other vibrations, Auger capture and light, so a real one can be far larger. The carrier is taken to be in its band, though many oxides trap holes by themselves. A host's atom between the sites, with an empty site beside it, has sometimes just swung aside by about 1 Å, with its bonds whole. A small v is a vacancy.", "notes_with_values_in_HSE06_unless_they_name_another_method": ["Some of these results are doubtful; see the notes after them."], "band_gap_eV": {"HSE06": 5.59, "DD-r²SCAN": 6.65, "HISS": 6.62, "r²SCAN": 4.91}, "level_above_valence_band_eV": {"HSE06": 4.72, "DD-r²SCAN": 5.22, "HISS": 5.32, "r²SCAN": 4.07}, "distance_between_the_minima_u½Å": {"HSE06": 1.52, "DD-r²SCAN": 1.56, "HISS": 1.55, "r²SCAN": 1.55}, "longest_move_of_an_atom_Å": {"HSE06": 0.15, "DD-r²SCAN": 0.17, "HISS": 0.17, "r²SCAN": 0.15}, "part_of_each_relaxation_energy_from_ions_beyond_the_cell_eV": 0.2, "states": [{"charge": 0, "net_spin_μB": 0, "structure_in_HSE06": "One Ge lies on a 4-fold site of Al, with 3 N at 1.96 Å. A 4-fold site of N is empty, 1.84 Å from the Ge.", "relaxation_energy_eV": {"HSE06": 0.78, "DD-r²SCAN": 0.82, "HISS": 0.85, "r²SCAN": 0.77}, "phonon_energy_meV": {"HSE06": 45, "DD-r²SCAN": 46, "HISS": 47, "r²SCAN": 44}, "Huang_Rhys_factor": {"HSE06": 15.0, "DD-r²SCAN": 15.0, "HISS": 16.0, "r²SCAN": 15.0}}, {"charge": -1, "net_spin_μB": 1, "structure_in_HSE06": "One Ge lies on a 4-fold site of Al, with 3 N at 1.97 to 2.01 Å. A 4-fold site of N is empty, 1.75 Å from the Ge.", "relaxation_energy_eV": {"HSE06": 0.77, "DD-r²SCAN": 0.82, "HISS": 0.84, "r²SCAN": 0.77}, "phonon_energy_meV": {"HSE06": 47, "DD-r²SCAN": 47, "HISS": 48, "r²SCAN": 46}, "Huang_Rhys_factor": {"HSE06": 14.0, "DD-r²SCAN": 15.0, "HISS": 15.0, "r²SCAN": 14.0}}], "electron_capture": {"reaction": "Ge_Al–v_N(0) + e⁻ → Ge_Al–v_N(-1)", "centre": "neutral", "energy_released_eV": {"HSE06": 0.88, "DD-r²SCAN": 1.43, "HISS": 1.3, "r²SCAN": 0.84}, "barrier_rests_on_an_extended_curve_in": "HSE06, DD-r²SCAN, HISS and r²SCAN", "barrier_on_the_curves_eV": {"HSE06": 0.0, "HISS": 0.07, "r²SCAN": 0.0}, "Marcus's_barrier_eV": {"HSE06": 0.0, "DD-r²SCAN": 0.11, "HISS": 0.06, "r²SCAN": 0.0}, "emitted_light_eV": {"HSE06": 0.11, "DD-r²SCAN": 0.62, "HISS": 0.46, "r²SCAN": 0.07}, "absorbed_light_that_frees_the_carrier_eV": {"HSE06": 1.66, "DD-r²SCAN": 2.26, "HISS": 2.15, "r²SCAN": 1.61}, "doubts_on_the_cross_section": "The coupling along the line is very weak, as it is where symmetry forbids it, so other vibrations, or a band just past the edge, may carry the capture.", "direct_multiphonon_cross_section_at_300_K_cm²": {"HSE06": 1.5e-17, "DD-r²SCAN": 1.6e-18, "HISS": 4.3e-18, "r²SCAN": 1.6e-17}, "its_range_among_the_hybrids_in_decades": 1.0, "in_HSE06": {"coupling_eV_per_u½Å": 0.0023, "coupling_taken_at": "Ge_Al–v_N(-1)", "Sommerfeld_factor_at_300_K": 1.0, "coefficient_at_300_K_cm³_per_s": 3.2e-10, "cross_section_cm²": {"150 K": 2.2e-17, "450 K": 1.2e-17}, "its_activation_energy_near_300_K_eV": -0.02}}, "hole_capture": {"reaction": "Ge_Al–v_N(-1) + h⁺ → Ge_Al–v_N(0)", "centre": "attractive", "energy_released_eV": {"HSE06": 4.72, "DD-r²SCAN": 5.22, "HISS": 5.32, "r²SCAN": 4.07}, "barrier_on_the_curves_eV": {"HSE06": "over 2.5", "DD-r²SCAN": "over 2.5", "HISS": "over 2.5", "r²SCAN": "over 2.5"}, "Marcus's_barrier_eV": {"HSE06": "over 2.5", "DD-r²SCAN": "over 2.5", "HISS": "over 2.5", "r²SCAN": "over 2.5"}, "emitted_light_eV": {"HSE06": 3.94, "DD-r²SCAN": 4.39, "HISS": 4.47, "r²SCAN": 3.29}, "its_width_at_0_K_eV": {"HSE06": 0.52, "DD-r²SCAN": 0.54, "HISS": 0.55, "r²SCAN": 0.52}, "absorbed_light_that_frees_the_carrier_eV": {"HSE06": 5.48, "DD-r²SCAN": 6.03, "HISS": 6.15, "r²SCAN": 4.83}, "doubts_on_the_cross_section": "In HSE06 the capture releases over three times its relaxation energy, where one vibration gives far too little, and other routes usually take over. An attractive centre often captures much faster through its hydrogen-like states.", "direct_multiphonon_cross_section_at_300_K_cm²": {"HSE06": "under 1e-24", "DD-r²SCAN": "under 1e-24", "HISS": "under 1e-24", "r²SCAN": "under 1e-24"}, "in_HSE06": {"coupling_eV_per_u½Å": 0.0074, "coupling_taken_at": "Ge_Al–v_N(0)", "Sommerfeld_factor_at_300_K": 16.0}}, "agreement_between_methods": {"the_level_lies": {"in the gap's upper half": "HSE06, DD-r²SCAN, HISS and r²SCAN"}, "the_lower_barrier_on_the_curves_is": {"the electron's": "HSE06, DD-r²SCAN, HISS and r²SCAN"}, "the_electron's_capture_is": {"inverted": "HSE06, DD-r²SCAN, HISS and r²SCAN"}, "the_hole's_capture_is": {"inverted": "HSE06, DD-r²SCAN, HISS and r²SCAN"}, "range_of_λ_among_the_hybrids_as_percent_of_its_mean": 9}, "atoms_in_HSE06": {"orbital_that_takes_the_carrier": "By Löwdin's projections at x = 0.5 and one k-point, which can make like atoms differ, it has 20% on Al2 (mostly p), 20% on Al1 (mostly p), 13% on Al3 (mostly p), 8% on Ge1 (mostly p) and 5% on N7 (mostly p), and 3% on the half of the atoms that is furthest from the defect.", "bonds_and_near_distances_that_change_most_Å_from_0_to_-1": ["Al3–Ge1 3.066 → 2.865", "Al1–Al3 2.948 → 2.768", "Al3–Al2 2.949 → 2.787", "Al3–N6 1.910 → 1.983", "N5–Al3 1.911 → 1.981", "Al4–N7 1.914 → 1.860", "Al5–N8 1.913 → 1.861", "Al3–N9 1.890 → 1.938", "N4–Al1 1.910 → 1.956"], "shortest_distances_between_a_vacancy's_neighbours_Å": ["Al–Al 2.95 → 2.77 (3.11 in the perfect crystal)", "Al–Al 2.95 → 2.79 (3.11 in the perfect crystal)", "Al–Ge 3.07 → 2.86 (3.07 in the perfect crystal)", "Al–Al 2.95 → 3.03 (3.11 in the perfect crystal)", "Al–Ge 3.04 → 2.96 (3.07 in the perfect crystal)", "Al–Ge 3.06 → 2.97 (3.07 in the perfect crystal)"], "columns": "atom | place at x = 0, in Å from the defect's middle | move to x = 1, in Å | moments at x = 0 and 1, in μB", "nearest_atoms": ["Ge1 | 0.01 0.00 -0.92 | 0.00 0.03 0.09 | 0.00 0.10", "Al1 | 1.47 -0.84 1.61 | 0.04 0.08 -0.02 | 0.00 0.14", "Al2 | -1.48 -0.84 1.62 | -0.04 0.07 -0.03 | 0.00 0.14", "Al3 | -0.01 1.71 1.62 | 0.01 -0.14 -0.04 | 0.00 0.17", "N1 | 1.57 -0.91 -1.68 | 0.00 0.00 0.01 | 0.00 0.02", "N2 | -0.01 1.81 -1.66 | 0.00 0.01 0.01 | 0.00 0.00", "N3 | -1.57 -0.90 -1.67 | -0.01 0.00 0.01 | 0.00 0.02", "N4 | 1.52 -2.62 0.92 | 0.01 0.02 0.01 | 0.00 0.00", "N5 | 1.51 2.64 0.93 | 0.01 0.02 0.00 | 0.00 0.03", "N6 | -1.52 2.64 0.93 | 0.00 0.01 0.00 | 0.00 0.03", "N7 | 3.04 0.00 0.92 | 0.10 0.00 0.00 | 0.00 0.06", "N8 | -3.05 0.00 0.92 | -0.10 0.00 -0.01 | 0.00 0.05", "N9 | -0.01 1.84 3.51 | 0.00 -0.01 -0.01 | 0.00 0.01", "Al4 | 4.63 -0.89 1.51 | 0.03 -0.01 0.01 | 0.00 0.01", "Al5 | -4.64 -0.89 1.51 | -0.03 -0.01 0.01 | 0.00 0.01"]}, "curves_in_HSE06": {"columns": "x | Q in u½Å | the cell's energy in eV above its own minimum, of Ge_Al–v_N(0) | of Ge_Al–v_N(-1). Brackets mark a point that the curve leaves out, as one charge's electrons are changing their state there or before it, and a dash one that wasn't obtained.", "points": ["-2.26 | -3.43 | 2.584 | –", "-1.63 | -2.47 | 1.387 | –", "-1.05 | -1.59 | 0.590 | –", "-0.50 | -0.75 | 0.136 | (0.890)", "0.00 | 0.00 | 0.000 | 0.567", "0.25 | 0.38 | 0.035 | 0.325", "0.50 | 0.76 | 0.143 | 0.147", "0.75 | 1.14 | 0.323 | 0.037", "1.00 | 1.52 | 0.579 | 0.000", "1.49 | 2.26 | 1.297 | 0.146", "1.98 | 3.01 | 2.329 | 0.608", "2.48 | 3.76 | 3.677 | 1.407", "2.99 | 4.54 | 5.406 | 2.607"]}, "host_crystal": {"primitive_cell_Å": ["3.1071 0.0000 0.0000", "-1.5536 2.6908 0.0000", "0.0000 0.0000 4.9789"], "supercell_matrix": [[-4, 0, 0], [1, -2, 2], [2, 5, 0]], "nearest_image_Å": 12.4, "means_over_directions_in_r²SCAN": {"optical_permittivity": 4.24, "static_permittivity": 8.23, "mean_longitudinal_optical_phonon_meV": 113}, "masses_of_one_band_and_valley_in_HSE06": {"electron": {"density_of_states": 0.3, "harmonic_mean": 0.3}, "hole": {"density_of_states": 1.6, "harmonic_mean": 0.64}}}, "notes_on_the_results": {"notes_with_values_in_HSE06_unless_they_name_another_method": ["This Ge_Al–v_N(0) lies 0.02 eV above the lowest that was found at that charge. The level between the two charges' lowest states is at 4.74 eV from the valence band's edge.", "Ge_Al–v_N(-1) is never the lowest charge (a negative U), by at least 0.02 eV: 0 and -2 are equal at 4.71 eV from the valence band's edge."]}, "run_times": ["HSE06 relaxation and search for lower electronic states in our DFT code, 3 runs (159 atoms): 16 to 22 s each on one H100.", "HSE06 in our DFT code: both charges' relaxations, the points of both curves, and the searches for lower electronic states (159 atoms): 112 s on one H100.", "HSE06 relaxation of the perfect supercell, and band edges in the primitive cell, in our DFT code (160 atoms): 16 s on one H200.", "HSE06 electron–phonon couplings with the band edges in our DFT code (159 atoms): 76 s on one H100.", "DD-r²SCAN in our DFT code: both charges' relaxations, the points of both curves, and the searches for lower electronic states (159 atoms): 187 s on one H100.", "DD-r²SCAN relaxation of the perfect supercell, and band edges in the primitive cell, in our DFT code (160 atoms): 17 s on one H200.", "HISS in our DFT code: both charges' relaxations, the points of both curves, and the searches for lower electronic states (159 atoms): 155 s on one H100.", "HISS relaxation of the perfect supercell, and band edges in the primitive cell, in our DFT code (160 atoms): 34 s on one H200.", "r²SCAN in our DFT code: both charges' relaxations, the points of both curves, and the searches for lower electronic states (159 atoms): 677 s on 32 vCPUs (AMD EPYC 9755).", "r²SCAN relaxation of the perfect supercell, and band edges in the primitive cell, in our DFT code (160 atoms): 12 s on one H200."]}